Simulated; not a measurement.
{"formula": "Cs2NaIrF6", "space_group": "R-3m", "property": "refractive index and optical absorption", "method": {"name": "r²SCAN with spin–orbit coupling, by independent particles, with the shift that would give HSE06's gap without the coupling, and without excitons, local fields or phonons", "program": "dft", "known_error": "In our tests it missed 15 measured gaps of compounds of Tl, Pb or Bi by 0.4 eV on average, mostly too low, and eight refractive indices were 4% too high."}, "notes": ["Each transition is smeared by 0.1 eV, which limits how well an onset is placed.", "If this gap lies between the filled and the empty d levels of Ir, excitations within that shell can absorb light far below it.", "The onsets share the error of HSE06's gap. We have no test on such crystals, and in our tests on nine compounds of Pd, Pt or Ir without moments, none an oxide, fluoride or chloride, HSE06 missed the measured gap by 0.3 eV on average, either way.", "The remaining notes are on the crystal's structure and ground state.", "In our tests on compounds of Rh, Ir, Pd, Pt or Au with oxygen or a halogen, the gap in r²SCAN was typically 30 to 50% narrower than HSE06's, which may itself be too wide.", "With spin–orbit coupling a gap in r²SCAN is usually too narrow, so it needn't be nearer the real one than the gap without."], "caution": "Some of these results are doubtful; see the notes after them.", "values": {"refractive_index_at_long_wavelengths": 1.57, "electronic_permittivity": 2.45, "refractive_index_at_589_nm": 1.58, "birefringence_at_long_wavelengths": 0.003, "birefringence_at_589_nm": 0.003, "abbe_number": 75, "onset_of_direct_absorption_at_1_per_μm_eV": 5.27, "onset_above_band_gap_eV": 0.84, "onset_of_direct_absorption_at_10_per_μm_eV": 8.75, "direct_absorption_at_589_nm_per_μm": 0, "efficiency_of_an_ideal_solar_cell_0.5_μm_thick_by_direct_absorption_percent": 0.0}, "structure": {"cell": {"a": 6.271, "c": 30.773}, "sites": [["Cs", "6c", 0, 0, 0.1277], ["Cs", "6c", 0, 0, 0.2846], ["Na", "6c", 0, 0, 0.4045], ["Ir", "3a", 0, 0, 0], ["Ir", "3b", 0, 0, 0.5], ["F", "18h", 0.1465, 0.8535, 0.4595], ["F", "18h", 0.1539, 0.8461, 0.0369]], "relaxed_in": "r²SCAN", "starting_structure": "a calculated one from the Open Quantum Materials Database"}, "ground_state": {"method": "r²SCAN", "program": "dft", "energy_above_hull_meV_per_atom": 0, "magnetic_order": "none"}, "notes_on_the_results": {"notes": ["Every transition is moved up by 1.65 eV, which without the coupling would make the least direct gap 4.75 eV, as in HSE06. The coupling narrows r²SCAN's least direct gap by 0.33 eV, to 2.78 eV, which the shift makes 4.43 eV. It narrows r²SCAN's band gap by 0.33 eV, and the same change turns the 4.75 eV in HSE06 into 4.43 eV.", "Direct absorption that is under 1 per μm, but can still matter in a thick piece, begins at the least direct gap of 4.43 eV.", "Some polarisation reaches 1 per μm at 4.54 eV, but from 4.66 to 5.22 eV none does, and only at 5.34 eV do they all. By axis, it is first reached at 5.34 eV across c and 4.54 eV along c. In between, the strongest absorption falls back to 0.01 per μm, at 5.00 eV.", "Up to 11 eV, the mean ε₂, smoothed by 0.1 eV, has peaks of 2.2 at 9.2 eV and 4.9 at 10.0 eV.", "Without the coupling, by the same functional and shift, absorption would reach 1 per μm at 4.87 eV, which is 0.12 eV above its band gap of 4.75 eV; the index at 589 nm would be 1.58; the Abbe number would be 74.0; a film's efficiency would be 0.0%.", "A weaker band lies below the main absorption, and the onset at 1 per μm may be either's."]}, "run_times": {"this_property": ["r²SCAN single point (20 atoms, 32 k-points): 6 s on 4 vCPUs (Intel Xeon).", "HSE06 single point with band energies (20 atoms, 25 k-points, bands at 4 k-points): 26 s on 16 vCPUs (Intel Xeon).", "r²SCAN+SOC single point with band energies (20 atoms, 32 k-points, with a search for the band edges over many further k-points): 11 s on 16 vCPUs (AMD EPYC).", "r²SCAN+SOC single point with independent-particle optics (20 atoms, 108 k-points, 2,916-point k-mesh for the optics, 332 bands): 30 min on 16 vCPUs (Intel Xeon).", "r²SCAN single point with independent-particle optics (20 atoms, 108 k-points, 2,916-point k-mesh for the optics, 166 bands): 84 s on 16 vCPUs (Intel Xeon).", "r²SCAN single point with independent-particle optics (20 atoms, 49 k-points, 166 bands, k·p interpolation between the k-points): 29 s on 4 vCPUs (Intel Xeon).", "Together these used 8.7 vCPU-hours."]}}